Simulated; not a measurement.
{"formula": "BaSc3(BO3)4", "space_group": "R32", "property": "a calculation that gave no result", "of": {"calculation": "magnetocrystalline anisotropy", "settings": {"functional": "r2SCAN", "self-consistent": false}}, "method": {"name": "magnetocrystalline anisotropy, for the crystal as relaxed in r²SCAN", "program": "dft"}, "notes": ["The remaining notes are on the crystal's structure and ground state.", "Without a U, r²SCAN can turn an insulating oxide or halide with moments into a metal.", "r²SCAN can give a metal moments that are too large, or that the real one lacks, and can choose the wrong order."], "caution": "The crystal's structure or ground state is in some doubt; see the notes after the results.", "structure": {"cell": {"a": 9.891, "c": 8.246}, "sites": [["Ba", "3a", 0, 0, 0], ["Sc", "9d", 0.5541, 0, 0], ["B", "3b", 0, 0, 0.5], ["B", "9e", 0.4439, 0, 0.5], ["O", "9e", 0.5842, 0, 0.5], ["O", "9e", 0.8604, 0, 0.5], ["O", "18f", 0.0251, 0.2234, 0.196]], "relaxed_in": "r²SCAN", "starting_structure": "a calculated one from the Alexandria database"}, "ground_state": {"method": "r²SCAN", "program": "dft", "energy_above_hull_meV_per_atom": 48, "magnetic_order": "ferromagnetic", "kind_of_order_is_decided_in_this_method": false}, "notes_on_the_results": {"notes": ["The anisotropy is not settled, since the spins' response to spin–orbit coupling could not be solved.", "The remaining notes are on the crystal's structure and ground state.", "The magnetic order is undecided, since no order with opposed spins was tried.", "The ground state's Fermi level lies about 0.4 eV below a gap of about 4.6 eV, with 1 hole between them for every 20 atoms. A functional without exact exchange, or a high symmetry, can spread out a carrier that the real crystal traps."]}, "run_times": {"this_calculation": ["r²SCAN single point with force-theorem magnetic anisotropy, stopped by an error (20 atoms, 176 k-points, spin-polarised): 61 s on 16 vCPUs (AMD EPYC)."]}}